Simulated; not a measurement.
{"formula": "Rb2WO4", "space_group": "C2/m", "property": "point defect", "of": {"defect": "Nb on W's site"}, "method": {"name": "DD-RSH-CAM supercell at one k-point, with the atoms held where r²SCAN left them after a search in PBEsol, and corrected for its size", "program": "VASP 6.6.1, with our DFT code for the band gap and the permittivities, and pydefect 0.10.1 for the correction", "known_error": "Four deep acceptors' levels were 0.4 to 1.2 eV deeper than measured."}, "notes": ["Charges from +3 to −1 were calculated, in a supercell of 56 atoms whose images lie 10.1 Å apart. There, at one mean-value k-point, away from Γ, VASP relaxed 21 defect structures with PBEsol, and then, with r²SCAN, the best at each charge that the defect held. A relaxation stops, often at its first step in the second functional, once it is predicted to gain under 4 meV more in the first or 8 meV in the second, and that gain is counted. One that runs out of steps may have up to 50 meV left. The size correction (after Kumagai and Oba) uses a static permittivity of 5.0 to 8.0 by axis.", "Where Nb has a partly filled d or f shell, its levels are less sure, since its structures and spins come from semilocal functionals, and a hybrid too can misplace such a shell.", "This Nb has no valence electron left to give once the defect's charge is −1, so at +1 the further holes are on the host's atoms. Only the nearest neighbours are listed, so longer bonds may be left out.", "The remaining notes are on the crystal's structure and ground state.", "In a wide-gap oxide of Ti, V, Nb, Ta, Mo or W, the gap in r²SCAN is typically 0 to 15% below the measured edge of absorption, by our tests."], "caution": "Some of these results are doubtful; see the notes after them.", "structure": {"cell": {"a": 12.874, "b": 6.27, "c": 7.874, "beta": 115.82}, "sites": [["Rb", "4i", 0.0104, 0, 0.2368], ["Rb", "4i", 0.3444, 0, 0.2553], ["W", "4i", 0.3257, 0, 0.7774], ["O", "4i", 0.1746, 0, 0.6258], ["O", "4i", 0.4097, 0, 0.6472], ["O", "8j", 0.1421, 0.2681, 0.0782]], "relaxed_in": "r²SCAN", "starting_structure": "a measured one from the Crystallography Open Database"}, "values": {"host_band_gap_eV": 8.74, "stable_charges": [1, -1], "further_charges_may_be_stable": true, "transition_levels": [{"charges": "+1/-1", "above_valence_band_eV": 3.87, "below_conduction_band_eV": 4.88}]}, "ground_state": {"method": "r²SCAN", "program": "our DFT code", "energy_above_hull_meV_per_atom": 0, "magnetic_order": "none"}, "notes_on_the_results": {"notes": ["VASP then ran DD-RSH-CAM on five of the defect's structures and on the perfect cell, with the atoms held. Those are the states that were stable in r²SCAN or might become so, with any other spin that lay lowest in PBEsol but that neither of the two could hold, and the hybrid hasn't tested any other charge. The valence-band top is the perfect cell's highest level, moved by r²SCAN's step from its k-point to the true top, and the gap of 8.7 eV is DD-RSH-CAM's by our DFT code. These values leave out spin–orbit coupling, which hardly changes the ground state's gap. DD-RSH-CAM's share of exact exchange falls from 100% at short range to 39% at long range, which is the inverse of the crystal's electronic permittivity, and is half way between at 0.4 Å. Where a band edge is made of d levels whose shell isn't full, DD-RSH-CAM's gap can be far too wide: by 1 to 3 eV in the monoxides from MnO to NiO (Liu et al., 2020, J. Phys.: Condens. Matter 32, 015502). In our tests it is 0.7 eV too wide in TiO₂, whose shell is empty, and in LiCoO₂, whose cobalt has no moment, it is 6.5 eV where HSE06 gives 4.2.", "A charge of +2 isn't counted, since in r²SCAN the last carrier at +2 lies on the host, and is repelled by the defect.", "As the Fermi level rises through the gap, the defect's charge seems to go from +2 to +1, then −1. (+2/+1) isn't settled, and came out 2.18 eV above the valence-band top and 6.56 eV below the conduction-band bottom. (+1/−1) lies 3.87 eV above the valence-band top and 4.88 eV below the conduction-band bottom. It takes more than one electron at once, but there the charge 0 lies 0.04 eV higher, so near that a negative U isn't shown.", "Counting from the valence-band top, the study from r²SCAN's energies, in HSE06's gap of 6.2 eV, has (+2/+1) at 0.42 eV; (+1/0) unsettled at 1.18 eV; (0/−1) at 2.56 eV. That puts (+2/+1) 5.75 eV and (0/−1) 3.61 eV below HSE06's conduction-band bottom. That study's energy at a charge of 0 isn't plain r²SCAN's, whose self-interaction tends to spread a carrier. The trapped hole's energy is taken from its orbital, as calculated in the same structure without that carrier. Not all of that study's levels are settled.", "At a charge of −1, it has 4 O at 1.87 Å, where W had 4 O at 1.78 Å. At a charge of +1, it has 5 O at 1.81 to 2.10 Å, where W had 4 O at 1.78 Å, and lies 0.9 Å off the site, and 2 O atoms have moved 1.1 to 1.4 Å off their sites, and two O have formed a bond of 1.51 Å. At a charge of +2, with one unpaired electron and 95% of the atoms' spin on two O, it has 4 O at 1.78 to 2.14 Å, where W had 4 O at 1.78 Å (of which 1 O is now 2.17 Å away), and lies 0.9 Å off the site, and 2 O atoms have moved 1.2 to 1.3 Å off their sites, and two O have formed a bond of 1.38 Å.", "At a charge of 0, DD-RSH-CAM leaves a force of 3.1 eV/Å, net of any in the perfect cell, on an atom of a localised state that misses being stable by 0.04 eV, so that state might gain up to some tenths of an eV by relaxing. With self-interaction taken out, the study in r²SCAN traps a hole 2.56 eV from the valence-band top, at a charge of 0. Methods can differ by half an eV or more on such a carrier, even on one structure."]}, "run_times": {"this_property": ["Our DFT code, r²SCAN DFPT permittivity and Born charges with their ground state (14 atoms, 36 k-points, further k-points of its own for the field's response): 13 s on 16 vCPUs (AMD EPYC).", "Our DFT code, RPA@r²SCAN dielectric matrix at one q-point with its ground state (14 atoms, 3 k-points, 1,193 empty bands, 150 eV screening cutoff): 26 s on 16 vCPUs (AMD EPYC).", "Our DFT code, DD-RSH-CAM single point (14 atoms, 3×3×3 k-mesh): 55 s on 16 vCPUs (AMD EPYC).", "Our DFT code, DD-RSH-CAM's screened stand-in single point with band energies (14 atoms, 3×3×3 k-mesh, bands at 3 k-points): 85 s on 16 vCPUs (Intel Xeon).", "Our DFT code, r²SCAN single point (14 atoms, 36 k-points): 11 s on 4 vCPUs (Intel Xeon Platinum 8259CL).", "Our DFT code, HSE06 single point with band energies (14 atoms, 3×3×3 k-mesh, bands at 3 k-points): 88 s on 16 vCPUs (Intel Xeon).", "Our DFT code, r²SCAN single point with band energies (14 atoms, 75 k-points, bands at 4 k-points): 16 s on 4 vCPUs (Intel Xeon 6975P-C).", "Our DFT code, r²SCAN DFPT Γ-point phonons, permittivity and Born charges with their ground state (14 atoms, 36 k-points, further k-points of its own for the field's response): 51 s on 4 vCPUs (Intel Xeon 6975P-C).", "pydefect, finite-size charge corrections, 32 runs: 1 to 3 s each on 4 vCPUs, summing to 60 s.", "Its runs, timed or not, include those on the perfect crystal, and the semilocal search for the defect's structures."]}}